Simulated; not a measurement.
{"formula": "ZrFe5Al7", "space_group": "Imm2", "property": "magnetic ground state among collinear orders", "method": {"name": "r²SCAN", "program": "dft", "known_error": "On metals of V to Ni other than oxides and halides in our tests, it told rightly whether a magnet has a net moment or is an antiferromagnet in 82 of 96, made strong magnets' net moments 14% too large on average, and gave moments to 13 of 22 that have no magnetic order. Its competing phases and elements may have used any of our builds. Put on one zero, their energies agreed within 0.13 meV per atom in nine of ten, but about one magnetic run in fifty ended in another state."}, "notes": ["The moments are spins alone, and a site's is that within a sphere whose radius is about 0.4 of its atom's shortest bond.", "A label such as Fe1 counts that element's sites, in the structure's order.", "Moments that are too large can reverse the polarisation's sign, as they do in iron.", "In our tests r²SCAN made most magnetic metals' net moments too large, a few by over half. A weak moment can be several times too large, and even a large one may not be real."], "caution": "Some of these results are doubtful; see the notes after them.", "structure": {"cell": {"a": 4.944, "b": 8.579, "c": 8.588}, "sites": [["Zr", "2a", 0, 0, 0], ["Fe", "2b", 0, 0.5, 0.2714], ["Fe", "8e", 0.2495, 0.2505, 0.7533], ["Al", "2a", 0, 0, 0.3429], ["Al", "2a", 0, 0, 0.6666], ["Al", "2b", 0, 0.5, 0.727], ["Al", "4d", 0, 0.2955, 0.4986], ["Al", "4d", 0, 0.3406, 0.0084]], "relaxed_in": "r²SCAN", "starting_structure": "a calculated one, made by putting other elements into a structure from the Materials Project or the Crystallography Open Database and relaxing it with the learned potential PET-OMat"}, "values": {"magnetic_order": "ferromagnetic", "kind_of_order_is_decided_in_this_method": true, "net_moment_μB_per_formula_unit": 10.12, "magnetisation_T": 0.65, "site_moments_μB": {"Zr": -0.18, "Fe1": 2.67, "Fe2": 2.15, "Al1": -0.05, "Al2": -0.04, "Al3": -0.05, "Al4": -0.06, "Al5": -0.05}, "spin_polarisation_at_fermi_level_percent": -16, "list_of_orders": [{"order": "parallel spins", "energy_meV_per_magnetic_atom": 0}, {"order": "spins opposed in none of the Fe2–Fe2 pairs at 2.47 Å, none of the Fe1–Fe2 pairs at 2.49 Å, 1/4 of the Fe2–Fe2 pairs at 4.29 Å and half of the Fe1–Fe2 pairs at 4.82 Å", "energy_meV_per_magnetic_atom": 12.9}, {"order": "spins opposed in none of the Fe2–Fe2 pairs at 2.47 Å, none of the Fe1–Fe2 pairs at 2.49 Å, half of the Fe2–Fe2 pairs at 4.29 Å and all of the Fe1–Fe2 pairs at 4.82 Å", "energy_meV_per_magnetic_atom": 16.2}, {"order": "spins opposed in all of the Fe2–Fe2 pairs at 2.47 Å, half of the Fe1–Fe2 pairs at 2.49 Å, half of the Fe2–Fe2 pairs at 4.29 Å and half of the Fe1–Fe2 pairs at 4.82 Å", "energy_meV_per_magnetic_atom": 330}]}, "ground_state": {"method": "r²SCAN", "program": "dft", "energy_above_hull_meV_per_atom": 0}, "notes_on_the_results": {"notes": ["By their coarse meshes of k-points, the list's energies can be several meV off.", "The polarisation is averaged over about 0.1 eV, and is negative since it favours the minority spin.", "This is the lowest state found from 18 collinear starts. The list's distances and energies, per Fe, are from rougher runs with fewer k-points, on the structure relaxed from parallel spins. With the two compared states relaxed and with the full k-points, the best other state of short period (spins opposed in none of the Fe2–Fe2 pairs at 2.47 Å, none of Fe1–Fe2 at 2.49 Å, half of Fe2–Fe2 at 4.29 Å and all of Fe1–Fe2 at 4.82 Å) lies 13.5 meV per Fe higher. An order that turns over less often, as with two layers up and two down, or unevenly, as with one spin in four, lies closer to parallel spins, at +11.4 meV per Fe with the full k-points, but isn't counted as the best other state. The list leaves out further states, from +33 up."]}}